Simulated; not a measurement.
{"material": "amorphous Al₂O₃", "defect": "interstitial F", "method": "These results are calculated by density functional theory, in the hybrid HSE06 unless a key names another functional. The film is modelled by 6 periodic cells, with no surface, which were chosen from 8 for a low energy and a wide gap. First the learned potential PET-MAD-S 1.6 quenched them from the melt at about 60 K/ps, with springs to keep hot anions from pairing. r²SCAN then aged each by keeping whichever of over 100 local disturbances lowered it, and r²SCAN+rVV10 relaxed it to zero stress. Plain r²SCAN then relaxed its atoms once more. Each site is a random hollow of a cell. The film only relaxes about the defect, and isn't melted or annealed with it, so an impurity that was there during growth may be bonded otherwise. The search can move the defect by a bond or more, and to another place at each charge. Our plane-wave PAW DFT code relaxed each charge at fixed volume and spin, first in r²SCAN (500 eV) from distorted starts and from the neighbouring charges' structures, and then in HSE06 (450 eV) from the best of those, at the k-point (¼, ¼, ¼), with Γ too for the band edges. Spin–orbit coupling and zero-point motion are left out. Charged cells have Kumagai and Oba's correction, and vertical levels that of Gake et al., both in our own code, with the film's dielectric constants from perturbation theory in r²SCAN, at Γ in one to three of its cells.", "known_error": "In our tests, mostly on vacancies, H and main-group guests in oxides and nitrides, a site's thermodynamic level in HSE06 moved by 0.05 eV in VASP at the same structures (root mean square), by 0.2 in a cell four times as large, and by 0.2 with 60% more starts, which moved a mean of six sites by 0.1. Most hardly moved, and a few by 1 eV or more. Those starts moved HSE06's vertical levels by 0.4 eV, and formation energies in both HSE06 and r²SCAN by 0.2, apart from two sites in Si₃N₄. Where we compared them, HSE06's gaps of such cells lay from about 1.5 eV under measured ones (SiO₂ and AlN) to about 1 over (Nb₂O₅), so whether a level near an edge is in a real film's gap isn't settled.", "check_against_measurements": "In HSE06, eleven vertical levels in amorphous oxides were 0.9 eV from measured absorption, photoemission and detrapping energies (root mean square), which misses our bar of 0.6, though an absorption also has the attraction that these leave out. The error in a change was 1.2 eV, against 2.1 for predicting none. HSE06's thermodynamic levels in two silicate glasses failed against redox potentials in melts: under 80% of pairs were in order, and changes were worse than predicting none. A melt compensates each charge and these cells don't, and the errors follow the defect's charge, by about 1 eV for each unit.", "definitions": "A level is the Fermi level at which two relaxed charges are equal in energy, whatever barrier lies between them. A vertical level keeps the atoms of its first charge, and has no attraction between electron and hole. Each method's edges are its own highest filled and lowest empty levels of the same cell with nothing added. They can be tail states, and they and the film's own traps can lie on the miscoordinated atoms that a fast quench leaves. U is the level at which a charge gains an electron less that at which it loses one. It is given only at sites where every carrier is on or beside the defect, so its mean needn't be the difference of the mean levels. A carrier counts as spread if under about half of it lies in a sphere of 15 atoms' volume. So small a cell can't hold a shallow, hydrogen-like state. A state with no unpaired electron is spin-restricted. Each method has its own state of each charge, which is the lowest that it found, except that one with a spread carrier has to be 0.7 eV lower to count, and one with a carrier trapped elsewhere 0.5 eV. Charges that weren't tried can be lower, as the film itself can trap further carriers. A bond is any contact within 0.45 Å of the covalent radii's sum that no third atom bridges at over 80°. Formation energies have the Fermi level at the method's own valence edge, and exchange atoms with F₂ molecules. They leave out what the glass itself gained, where undoing the defect shows a gain. An atom's spin or share is that in its Voronoi cell.", "charges_tried": ["0", "−1"], "site": "1 of 6", "place_angstrom": [6.81, 6.71, 4.33], "the_host_cells_atoms_by_number_of_bonds_in_r2scan": {"Al": {"4": 16, "5": 25, "6": 3}, "O": {"3": 57, "4": 9}}, "structure_before_relaxing_made_from_the_r2scan_host": {"lattice_angstrom": [[10.449, 0.259, -0.019], [0.262, 10.756, 0.165], [-0.018, 0.166, 10.526]], "positions_angstrom": {"Al1": [6.58, 10.98, 6.12], "Al2": [1.52, 3.31, 2.31], "Al3": [10.37, 10.93, 10.51], "Al4": [8.77, 9.14, 6.63], "Al5": [0.96, 8.06, 4.69], "Al6": [7.98, 6.15, 5.68], "Al7": [7.41, 5.79, 0.95], "Al8": [1.61, 1.05, 4.25], "Al9": [8.69, 9.91, 3.99], "Al10": [6.87, 8.11, 9.58], "Al11": [3.22, 6.97, 6.41], "Al12": [0.59, 3.12, 9.96], "Al13": [7.49, 10.69, 8.89], "Al14": [1.97, 8.17, 0.34], "Al15": [7.81, 3.78, 6.49], "Al16": [9.69, 1.61, 2.25], "Al17": [3.84, 7.44, 8.91], "Al18": [6.01, 8.2, 6.85], "Al19": [8.77, 5.45, 8.91], "Al20": [4.64, 2.1, 4.0], "Al21": [2.36, 0.94, 8.54], "Al22": [9.95, 7.95, 9.27], "Al23": [9.3, 7.01, 3.03], "Al24": [0.28, 5.63, 0.72], "Al25": [6.92, 1.86, 1.5], "Al26": [3.53, 3.02, 10.41], "Al27": [8.29, 2.46, 8.82], "Al28": [2.07, 0.73, 1.0], "Al29": [0.48, 2.52, 6.94], "Al30": [1.43, 8.69, 7.69], "Al31": [2.34, 6.33, 3.1], "Al32": [4.79, 7.46, 1.51], "Al33": [3.37, 9.71, 3.6], "Al34": [5.03, 2.28, 7.23], "Al35": [3.55, 10.23, 6.75], "Al36": [7.92, 4.07, 3.42], "Al37": [2.69, 4.0, 5.0], "Al38": [4.94, 5.2, 5.42], "Al39": [5.03, 4.35, 2.28], "Al40": [3.0, 4.25, 7.91], "Al41": [9.11, 1.53, 5.36], "Al42": [6.05, 3.78, 9.64], "Al43": [5.94, 10.16, 3.1], "Al44": [8.3, 9.64, 1.15], "O45": [1.94, 4.58, 3.37], "O46": [7.37, 9.26, 7.85], "O47": [2.87, 2.28, 4.47], "O48": [5.61, 1.81, 5.51], "O49": [8.24, 3.07, 4.85], "O50": [7.26, 5.09, 9.97], "O51": [0.45, 1.38, 5.6], "O52": [5.01, 6.96, 5.99], "O53": [10.07, 8.86, 7.75], "O54": [2.48, 8.13, 3.67], "O55": [6.75, 4.95, 2.36], "O56": [8.8, 0.74, 9.12], "O57": [8.7, 5.3, 7.07], "O58": [3.09, 5.77, 5.11], "O59": [8.58, 5.74, 4.06], "O60": [0.42, 1.44, 0.49], "O61": [3.13, 1.2, 10.1], "O62": [4.38, 0.35, 3.52], "O63": [6.9, 3.4, 7.97], "O64": [2.2, 10.81, 2.81], "O65": [1.96, 10.34, 7.85], "O66": [0.55, 2.14, 3.14], "O67": [9.4, 3.76, 9.33], "O68": [7.03, 10.84, 1.94], "O69": [7.63, 7.79, 6.01], "O70": [8.44, 10.92, 6.26], "O71": [6.68, 4.94, 5.61], "O72": [0.93, 1.95, 8.52], "O73": [2.21, 3.86, 9.5], "O74": [0.57, 3.97, 1.0], "O75": [9.1, 6.2, 1.45], "O76": [1.55, 7.63, 6.25], "O77": [3.39, 8.48, 7.52], "O78": [3.28, 6.01, 8.01], "O79": [5.64, 2.51, 2.51], "O80": [9.16, 0.23, 1.28], "O81": [1.66, 3.81, 6.61], "O82": [7.11, 9.7, 10.31], "O83": [8.29, 7.22, 9.16], "O84": [4.59, 4.06, 4.02], "O85": [6.38, 7.2, 0.72], "O86": [4.09, 6.06, 2.31], "O87": [1.51, 6.75, 1.33], "O88": [4.86, 3.98, 0.5], "O89": [5.26, 9.76, 6.36], "O90": [4.51, 3.19, 8.81], "O91": [9.11, 2.58, 7.05], "O92": [0.46, 6.75, 3.66], "O93": [5.56, 7.6, 8.55], "O94": [9.7, 9.16, 10.57], "O95": [8.35, 2.8, 2.16], "O96": [4.81, 8.87, 2.59], "O97": [3.57, 1.15, 7.28], "O98": [8.56, 8.64, 2.68], "O99": [4.19, 3.9, 6.51], "O100": [6.98, 2.36, 10.28], "O101": [3.71, 7.99, 10.61], "O102": [1.62, 10.07, 10.91], "O103": [6.21, 0.95, 7.76], "O104": [2.65, 10.26, 5.2], "O105": [9.19, 0.72, 3.74], "O106": [2.79, 2.45, 1.48], "O107": [7.01, 10.05, 4.48], "O108": [9.82, 9.03, 5.05], "O109": [10.35, 6.18, 9.54], "O110": [1.44, 7.9, 9.27], "F111": [6.81, 6.71, 4.33]}}, "gap_in_hse06_ev": 5.67, "gap_in_r2scan_ev": 4.57, "levels": [{"charges": "0/−1", "above_valence_edge_in_hse06_ev": 0.97, "below_conduction_edge_in_hse06_ev": 4.7, "above_valence_edge_in_r2scan_ev": 0.17, "notes_on_hse06": ["Here the spin changes on the atoms beside the F, and hardly on the F itself."]}], "vertical_levels": [{"from_charge": "0", "to_charge": "−1", "above_valence_edge_in_hse06_ev": 4.0, "below_conduction_edge_in_hse06_ev": 1.67}], "states_in_hse06": [{"charge": "0", "unpaired_electrons": 1, "carriers": "on or beside the defect", "lowest_of_the_charges_tried_at_fermi_levels": "below 0.97 eV", "formation_energy_in_hse06_ev": -0.61, "formation_energy_in_r2scan_ev": -0.88, "bonds_of_the_added_F": "Al at 1.73, Al at 1.83 Å", "atoms_with_most_spin": [{"atom": "O59", "spin": 0.8, "from_the_added_atom_angstrom": 2.3, "bonds": "Al at 1.90, Al at 1.97 Å"}, {"atom": "O49", "spin": 0.17, "from_the_added_atom_angstrom": 4.2, "bonds": "Al at 1.80, Al at 1.81, Al at 1.84 Å"}], "unpaired_electrons_tried_in_either_method": [1], "starts": {"HSE06": 2, "r²SCAN": 13}, "largest_force_ev_per_angstrom": 0.044, "relaxed_positions_of_atoms_that_moved_over_0.15_angstrom": {"Al6": [8.01, 6.08, 5.54], "Al23": [9.3, 7.26, 2.9], "Al36": [7.6, 3.7, 3.4], "O49": [7.99, 2.81, 4.91], "O59": [8.86, 4.81, 4.29], "O69": [7.65, 7.68, 6.17], "O79": [5.97, 2.58, 2.73], "O80": [9.07, 0.39, 1.15], "O98": [8.71, 8.88, 2.59], "F111": [7.93, 6.88, 3.89]}}, {"charge": "−1", "unpaired_electrons": 0, "lowest_of_the_charges_tried_at_fermi_levels": "above 0.97 eV", "formation_energy_in_hse06_ev": 0.36, "formation_energy_in_r2scan_ev": -0.71, "correction_included_in_hse06_ev": 0.17, "bonds_of_the_added_F": "Al at 1.84, Al at 1.95 Å", "unpaired_electrons_tried_in_either_method": [0], "starts": {"HSE06": 1, "r²SCAN": 10}, "largest_force_ev_per_angstrom": 0.019, "relaxed_positions_of_atoms_that_moved_over_0.15_angstrom": {"Al6": [7.95, 6.17, 5.49], "Al23": [9.13, 6.94, 3.13], "O49": [8.11, 2.91, 4.88], "O59": [8.9, 5.36, 4.13], "O69": [7.66, 7.72, 6.24], "O98": [8.76, 8.74, 2.61], "F111": [7.46, 7.15, 3.88]}}]}